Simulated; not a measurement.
{"formula": "CaZn3(CO3)4", "space_group": "R32", "property": "surface energy and band edges", "of": {"face": "(0 1 -1 2)", "termination": "O, with O at 0.28 Å, ZnC at 0.38 Å, O at 0.84 Å and O at 1.70 Å beneath it as cut"}, "method": {"name": "r²SCAN on a slab, with HSE06 for the band edges that are marked so", "program": "dft", "known_error": "In our tests on ten faces, ionisation energies were on average 0.4 eV off in HSE06 and 0.8 in r²SCAN, and up to 1.1 and 1.7 too low (MgO), and seven faces' affinities 0.3 and 0.4 eV off on average, and up to 0.9 and 1.2; the surface energy is untested."}, "notes": ["The band edges are the crystal's own, and leave out the face's states in the gap.", "The cut isn't flat, but goes round some atoms.", "The cut breaks 10.3 Zn–O (2.04 to 2.13 Å) and 3.4 Ca–O (2.38 Å) bonds per nm², for the two new faces together.", "The slab is bare and stoichiometric. A learned potential (PET-OMat) chose its cut and starting positions, from which r²SCAN relaxed it, with its middle held. A reconstruction may have been missed.", "The remaining notes are on the crystal's structure and ground state.", "The gap in r²SCAN is typically 20 to 30% too narrow, by our tests."], "structure": {"cell": {"a": 9.53, "c": 7.807}, "sites": [["Ca", "3a", 0, 0, 0], ["Zn", "9d", 0.5379, 0, 0], ["C", "3b", 0, 0, 0.5], ["C", "9e", 0.4581, 0, 0.5], ["O", "9e", 0.5932, 0, 0.5], ["O", "9e", 0.8651, 0, 0.5], ["O", "18f", 0.0076, 0.2054, 0.1807]], "relaxed_in": "r²SCAN", "starting_structure": "a calculated one from the Alexandria database", "slab": {"atoms": 100, "thickness_A": 17.6, "surface_cell": {"a": 6.09, "b": 9.53, "gamma": 90.0}}}, "values": {"surface_energy_J_per_m2": 0.62, "ionisation_energy_eV": 6.88, "electron_affinity_eV": 2.27, "ionisation_energy_hse06_eV": 7.84, "electron_affinity_hse06_eV": 1.83, "gap_at_face_eV": 4.45, "empty_surface_states_below_conduction_bottom_eV": 0.16, "tensile_surface_stress_averaged_over_directions_N_per_m": 1.0, "outer_atoms_move_out_from_slab_middle_A": {"O": -0.01}}, "ground_state": {"method": "r²SCAN", "program": "dft", "energy_above_hull_meV_per_atom": 16, "magnetic_order": "none"}, "run_times": {"this_property": ["The learned potential PET-OMat, first guess at the structure, which DFT may not use (20 atoms): 10 s on 4 vCPUs (Intel Xeon).", "The learned potential PET-OMat, screening and relaxations of candidate slabs, 3 runs (at most 128 atoms): from 3.3 min (1 face) to 15 min (12 faces) on 16 vCPUs, summing to 23 min.", "r²SCAN single point, 13 runs (cell with vacuum): from 16 s (100 atoms, 2 k-points) to 1.8 min (160 atoms, 8 k-points) on 16 vCPUs, summing to 9.7 min.", "r²SCAN single point, 5 runs: from 10 s (20 atoms, 80 k-points) to 67 s (60 atoms, 4 k-points, cell with vacuum) on 4 vCPUs, summing to 2.0 min.", "r²SCAN relaxation in a fixed cell, 8 runs (cell with vacuum): from 18 s (40 atoms, 9 k-points, 7 steps) to 2.6 min (160 atoms, 6 k-points, 7 steps) on 16 vCPUs, summing to 9.4 min.", "r²SCAN single point with band energies, 4 runs (cell with vacuum): from 43 s (60 atoms, 16 k-points, bands at 20 k-points) to 6.2 min (160 atoms, 8 k-points, bands at 17 k-points) on 16 vCPUs, summing to 12 min.", "r²SCAN single point with band energies, 2 runs (20 atoms, bands at 1 k-point): 4 s (3×3×3 k-mesh) and 6 s (54 k-points) on 4 vCPUs (AMD EPYC).", "HSE06 single point with band energies (20 atoms, 3×3×3 k-mesh, bands at 3 k-points): 19 s on 16 vCPUs (AMD EPYC).", "HSE06 single point, 4 runs (cell with vacuum): from 20 s (40 atoms, 4 k-points) to 2.7 min (100 atoms, 2 k-points) on 16 vCPUs, summing to 5.0 min.", "Together these used 16 vCPU-hours.", "These runs were for 4 cuts of its faces together."]}}